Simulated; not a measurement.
{"formula": "CsKNbF6", "space_group": "P-31c", "property": "relaxed structure and formation energy", "method": {"name": "r²SCAN", "program": "dft", "known_error": "On oxides and halides in our tests, it missed measured formation enthalpies by 0.07 eV per atom and volumes by 1% on average. Its competing phases and elements may have used any of our builds. Put on one zero, their energies agreed within 0.13 meV per atom in nine of ten, but about one magnetic run in fifty ended in another state."}, "notes": ["DFT took every step of the relaxation. No distortion of lower symmetry was looked for, except any that an order of spins or orbitals brings, so the crystal may be unstable against one.", "The hull is built from a list of measured and predicted phases of these elements, in the same method. Most of those were relaxed by a learned potential and then loosely by DFT, which in a few left the potential's cell as it was.", "In our tests the cohesive energies of 22 transition metals missed by 0.4 eV per atom on average, and a compound carries its elements' errors in proportion.", "The formation energy is relative to bcc Cs, bcc K, bcc Nb and F₂ molecules.", "Our list of phases has no other structure of this formula, so none was compared.", "r²SCAN can choose the wrong magnetic order, or give one to a crystal that really has none."], "caution": "Some of these results are doubtful; see the notes after them.", "values": {"formation_energy_eV_per_atom": -3.233, "energy_above_hull_meV_per_atom": 43, "cohesive_energy_eV_per_atom": 4.7, "band_gap_eV": 0.91, "gap_is_direct": true, "least_direct_gap_eV": 0.91, "density_g_per_cm3": 3.11, "volume_Å3_per_atom": 22.47, "magnetic_order": "ferromagnetic", "kind_of_order_is_decided_in_this_method": false, "net_moment_μB_per_formula_unit": 1.0, "dimensions_of_bonding": 3, "is_polar": false, "nearest_neighbours_Å": {"Nb–F": 1.99, "K–F": 2.64, "Cs–F": 3.01}, "neighbours": {"Cs": "6 F at 3.01 Å [CsF₆ octahedron]", "K": "6 F at 2.64 Å", "Nb": "6 F at 1.99 Å [NbF₆ octahedron, angles 83 to 95°]", "F": "1 Nb at 1.99 Å, 1 K at 2.64 Å and 1 Cs at 3.01 Å"}, "shortest_distances_of_other_pairs_Å": {"K–Nb": 3.78}, "lowest_mixture_of_other_formulas": [{"formula": "Cs2NbF6", "space_group": "P-3m1", "share_of_atoms": 0.5, "formation_energy_eV_per_atom": -3.279, "structure_is_from": "the Materials Project"}, {"formula": "K3NbF8", "space_group": "P6_3mc", "share_of_atoms": 0.267, "formation_energy_eV_per_atom": -3.318, "structure_is_by_analogy": true}, {"formula": "K2NbF7", "space_group": "P2_1/c", "share_of_atoms": 0.222, "formation_energy_eV_per_atom": -3.384, "structure_is_from": "the Materials Project"}, {"formula": "Nb", "share_of_atoms": 0.011}], "energy_above_that_mixture_meV_per_atom": 43}, "structure": {"cell": {"a": 6.545, "c": 10.903}, "sites": [["Cs", "2b", 0, 0, 0], ["K", "2c", "1/3", "2/3", 0.25], ["Nb", "2d", "2/3", "1/3", 0.25], ["F", "12i", 0.0709, 0.4114, 0.6547]], "relaxed_in": "r²SCAN", "before_relaxation": {"source": "a calculated one from the Alexandria database", "space_group": "P-31c", "cell": {"a": 6.705, "c": 10.392}, "sites": [["Cs", "2b", 0, 0, 0], ["K", "2c", "1/3", "2/3", 0.25], ["Nb", "2d", "2/3", "1/3", 0.25], ["F", "12i", 0.072, 0.4133, 0.649]]}}, "notes_on_the_results": {"notes": ["The lowest orders that were compared lie within 1 meV per magnetic atom of each other, so in this method the crystal would order only below about 10 K, if at all, unless other pairs of spins couple more strongly.", "Started from a learned potential's guess instead, DFT relaxes the crystal into another form, which isn't clearly lower.", "The magnetic order is undecided, since the lowest states are too close to rank with confidence.", "The band gap is direct, at M. Both edges of the gap belong to the majority spin. The valence bands are as high at a point near k = (0.33, 0.29, 0), to within 0.01 eV. Here k is in the reciprocal axes of the conventional cell.", "Without a U, the gap in r²SCAN of a compound with moments on an open d shell can be several times too narrow."]}, "run_times": {"relaxation_and_ground_state": ["The learned potential PET-MAD, first guess at the structure, which DFT may not use (18 atoms): 11 s on 4 vCPUs (AMD EPYC).", "r²SCAN single point, 4 runs (18 atoms, spin-polarised): from 31 s (32 k-points) to 7.4 min (75 k-points, light settings) on 4 vCPUs (Intel Xeon), summing to 9.1 min.", "r²SCAN single point, 4 runs (spin-polarised): from 9 s (18 atoms, 96 k-points, light settings) to 25 s (36 atoms, 48 k-points, light settings) on 16 vCPUs, summing to 76 s.", "r²SCAN relaxation, 2 runs (18 atoms, 144 k-points, spin-polarised): 65 s (2 steps) and 2.1 min (7 steps) on 16 vCPUs (Intel Xeon).", "r²SCAN single point, 5 runs (18 atoms): from 13 s (48 k-points, spin-polarised, light settings) to 20 s (75 k-points, light settings) on 4 vCPUs (Intel Xeon), summing to 86 s.", "r²SCAN single point, 25 runs (spin-polarised): from 6 s (18 atoms, 96 k-points, light settings) to 61 s (36 atoms, 54 k-points) on 16 vCPUs, summing to 9.5 min.", "r²SCAN relaxation, 4 runs (spin-polarised): from 11 s (18 atoms, 24 k-points, 4 steps) to 1.9 min (36 atoms, 24 k-points, 7 steps) on 16 vCPUs, summing to 3.8 min.", "r²SCAN single point with band energies, 2 runs (18 atoms, 144 k-points, spin-polarised): 17 s (bands at 52 k-points) and 23 s (bands at 22 k-points) on 16 vCPUs.", "Together these used 5.6 vCPU-hours."]}}